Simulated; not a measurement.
{"formula": "Cs2Cd3Br8", "space_group": "C2/m", "property": "band gap", "method": {"name": "HSE06, without phonons or spin–orbit coupling, but for the values that name the coupling", "program": "dft"}, "notes": ["HSE06's band edges were sought on its k-mesh, at points where the ground state's bands lie at or near their edges, and where its own levels pointed to a narrower gap. So a place that symmetry doesn't fix is usually taken from those bands, and is only rough.", "Coordinates of k are in the reciprocal axes of the conventional cell."], "structure": {"cell": {"a": 17.21, "b": 8.149, "c": 7.131, "beta": 106.63}, "sites": [["Cs", "4i", 0.2593, 0, 0.8289], ["Cd", "2a", 0, 0, 0], ["Cd", "4h", 0, 0.2591, 0.5], ["Br", "4i", 0.0945, 0, 0.3965], ["Br", "4i", 0.3956, 0, 0.5478], ["Br", "8j", 0.09, 0.2382, 0.8874]], "relaxed_in": "r²SCAN+rVV10", "starting_structure": "a calculated one from the Alexandria database"}, "values": {"band_gap_eV": 4.14, "gap_type": "indirect", "valence_top_at": "near k = (0.21, 0.46, 0.18)", "conduction_bottom_at": "Γ", "least_direct_gap_eV": 4.2, "least_direct_gap_at": "Γ", "band_gap_with_spin_orbit_eV": 4.1}, "ground_state": {"method": "r²SCAN+rVV10", "program": "dft", "energy_above_hull_meV_per_atom": 57, "band_gap_eV": 3.47, "magnetic_order": "none"}, "notes_on_the_results": {"notes": ["The gap with spin–orbit coupling is HSE06's, less the 0.04 eV that the coupling takes from the gap in r²SCAN on this structure."], "on_the_method": {"known_error": "In our tests on ten ionic halides to which it gave 4 to 6 eV, HSE06 was 1.1 to 2.6 eV narrower than the measured band gap."}}, "run_times": {"this_property": ["HSE06 single point with band energies (13 atoms, 15 k-points, bands at 7 k-points): 32 s on 16 vCPUs (Intel Xeon).", "r²SCAN single point, 2 runs (13 atoms): 19 s (24 k-points) and 40 s (84 k-points) on 4 vCPUs (Intel Xeon).", "r²SCAN single point with band energies, 2 runs (13 atoms, 24 k-points): 14 s (bands at 31 k-points) and 19 s (bands at 65 k-points) on 16 vCPUs (Intel Xeon).", "r²SCAN single point with band energies (13 atoms, 24 k-points, bands at 15 k-points): 30 s on 4 vCPUs (Intel Xeon).", "r²SCAN+SOC single point with band energies (13 atoms, 24 k-points, with a search for the band edges over many further k-points): 35 s on 16 vCPUs (Intel Xeon).", "Together these used 33 vCPU-minutes.", "Of these, the runs added for a study of the band edges with spin–orbit coupling (methods run: r²SCAN, r²SCAN+SOC) used 24 vCPU-minutes.", "A calculation may also rest on runs that weren't added for it."]}}